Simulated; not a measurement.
{"formula": "Y5Zn", "space_group": "P4/mmm", "property": "plasma frequency and Fermi velocity", "method": {"name": "r²SCAN", "program": "The DFT code and BoltzTraP2 26.3.1", "known_error": "In our tests on 28 metals, its plasma frequencies missed the measured ones by 13% in the median and were mostly too high, most of all in the magnets Fe and FeSn, at 1.7 and 2.6 times the measured."}, "notes": ["BoltzTraP2 interpolated the bands from 450 irreducible k-points. The sums over the Fermi surface are at 300 K, without spin–orbit coupling. The plasma frequency is Drude's, unscreened. All electrons are taken to have one mean free path λ, which isn't calculated. Correlations that make electrons heavier are left out.", "These are the figures of the magnetic order that is given, and can change much with that order.", "The remaining notes are on the crystal's structure and ground state.", "r²SCAN can give a metal moments that are too large, or that the real one lacks, and can choose the wrong order."], "values": {"plasma_frequency_eV": 2.59, "rms_fermi_velocity_1e5_m_per_s": 3.03, "resistivity_times_mean_free_path_1e-16_ohm_m2": 23.1, "lowest_plasma_frequency_eV": 0.81, "highest_plasma_frequency_eV": 3.12, "resistivity_times_mean_free_path_along_best_axis_1e-16_ohm_m2": 16.0, "resistivity_times_mean_free_path_along_worst_axis_1e-16_ohm_m2": 228}, "structure": {"cell": {"a": 3.643, "c": 13.527}, "sites": [["Y", "1a", 0, 0, 0], ["Y", "2g", 0, 0, 0.3705], ["Y", "2h", 0.5, 0.5, 0.1869], ["Zn", "1d", 0.5, 0.5, 0.5]], "relaxed_in": "r²SCAN", "starting_structure": "a calculated one from the Alexandria database"}, "ground_state": {"method": "r²SCAN", "program": "dft", "energy_above_hull_meV_per_atom": 51, "magnetic_order": "antiferromagnetic"}, "notes_on_the_results": {"notes": ["The plasma frequency is 3.12 eV in the ab plane and 0.81 along c, with a root mean square of 2.59. On their own k-mesh, these sums have 0.84 states per eV and atom at the Fermi level.", "The resistivity times λ is 16.0 × 10⁻¹⁶ Ω m² in the ab plane and 228 along c, with a harmonic mean of 23.1."]}, "run_times": {"this_property": ["r²SCAN single point with band energies, 7 runs (12 atoms, 256 k-points, spin-polarised): from 19 s (bands at 36 k-points) to 48 s (bands at 320 k-points) on 16 vCPUs (AMD EPYC), summing to 4.1 min.", "BoltzTraP2, band interpolation and Boltzmann transport, 4 runs (12 atoms, 26 bands): from 3 s (36 irreducible k-points) to 6 s (450 irreducible k-points) on 4 vCPUs (AMD EPYC), summing to 17 s.", "Together these used 66 vCPU-minutes."]}}